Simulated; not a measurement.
{"formula": "SrTiO3", "space_group": "Pm-3m", "property": "relaxed structure and ground state", "method": {"name": "rev-vdW-DF2", "program": "VASP 6.6.1", "in_general": "The crystal is relaxed with density functional theory in VASP, a plane-wave PAW code, using rev-vdW-DF2, a nonlocal van der Waals functional, with spin. DFT starts from a learned potential's guess (PET-MAD or PET-OMat) where that lies near the starting structure, and from the starting structure too where the guess goes far. A few collinear magnetic orders are tried wherever a moment survives, and the relaxation keeps the starting symmetry unless such an order lowers it. All this is at 0 K, for perfectly ordered crystals, without zero-point energy, spin–orbit coupling or a Hubbard U. VASP gives the energies, forces and stresses, and our own optimiser moves the atoms and the cell, with the stress corrected for the finite cutoff."}, "values": {"volume_Å3_per_atom": 11.98, "density_g_per_cm3": 5.09, "formation_energy_eV_per_atom": -3.372, "band_gap_eV": 1.85, "least_direct_gap_eV": 2.2, "magnetic_order": "none"}, "structure": {"cell": {"a": 3.913}, "sites": [["Sr", "1a", 0, 0, 0], ["Ti", "1b", 0.5, 0.5, 0.5], ["O", "3c", 0, 0.5, 0.5]], "relaxed_in": "rev-vdW-DF2", "starting_structure": "a measured one from the Crystallography Open Database", "before_relaxation": {"space_group": "Pm-3m", "cell": {"a": 3.905}, "sites": [["Sr", "1a", 0, 0, 0], ["Ti", "1b", 0.5, 0.5, 0.5], ["O", "3c", 0, 0.5, 0.5]]}}, "measured": ["Measured at an unlisted temperature: a = 3.905 Å (Longo et al., Physical Chemistry Chemical Physics, 2010; COD 7212245). The relaxed volume is 0.6% larger."], "notes_on_the_results": {"notes": ["Relaxed SrTiO₃: space group Pm-3m, 5 atoms in the primitive cell, 11.98 Å³ per atom, 5.09 g/cm³", "Neighbours: Sr has 12 O at 2.77 Å [SrO₁₂ cuboctahedron]. Ti has 6 O at 1.96 Å [TiO₆ octahedron]. O has 2 Ti at 1.96 Å (180° apart) and 4 Sr at 2.77 Å. The shortest Sr–Ti distance is 3.39 Å, Sr–Sr 3.91 Å and Ti–Ti 3.91 Å.", "Formation energy: −3.372 eV per atom, from fcc Sr (space group Fm-3m), ω-Ti (space group P6/mmm; rev-vdW-DF2 puts this form 11 meV per atom lower than hcp Ti) and O₂ molecules.", "Magnetism: no moments survive from a start with parallel spins.", "Band gap (rev-vdW-DF2): 1.85 eV, indirect, from R to Γ. The least direct gap is 2.20 eV, at Γ."]}, "run_times": {"this_calculation": ["VASP, rev-vdW-DF2 single point, 2 runs (5 atoms): 17 s (5×5×5 k-mesh, spin-polarised, light settings) and 25 s (500 k-points) on 16 vCPUs (AMD EPYC).", "The learned potential PET-OMat, finite-difference Hessian to precondition DFT's relaxation (5 atoms): 10 s on 4 vCPUs (Intel Xeon).", "VASP, rev-vdW-DF2 relaxation (5 atoms, 5×5×5 k-mesh, 3 steps): 34 s on 16 vCPUs (Intel Xeon).", "VASP, rev-vdW-DF2 single point with band energies (5 atoms, 128 k-points, bands at 49 k-points): 31 s on 16 vCPUs (AMD EPYC).", "Together these used 29 vCPU-minutes."]}}